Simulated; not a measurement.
{"formula": "Ba5P4", "space_group": "Cmce", "property": "infrared spectrum", "method": {"name": "r²SCAN+rVV10, from the harmonic vibrations at Γ and the Born charges, with the response to a field in r²SCAN", "program": "dft", "known_error": "In our tests of r²SCAN on 200 measured infrared and Raman lines of 41 crystals, half of the frequencies were within 1.6% and nine in ten within 7%, soft ones worst, but no intensity was compared with a measurement."}, "notes": ["By symmetry, the optical modes are 6Ag + 6B1g + 6B2g + 6B3g, seen in Raman spectra alone; 8B1u + 8B2u + 5B3u, seen in infrared spectra alone; and 6Au, seen in neither.", "The lines are at their harmonic, transverse frequencies. Stability away from Γ wasn't calculated. Intensities are areas, averaged over directions and for a mole of the formula as it's written. A relative one has the largest as 100, and is null where symmetry forbids the line. Brackets give the direction of the field that is absorbed. Only the main shares of the kinetic energy are given. A line with no motion named may still stretch bonds.", "The remaining notes are on the crystal's structure and ground state.", "The gap in r²SCAN+rVV10 is typically 20 to 30% too narrow, by our tests."], "structure": {"cell": {"a": 16.526, "b": 8.346, "c": 8.429}, "sites": [["Ba", "4a", 0, 0, 0], ["Ba", "16g", 0.1471, 0.1686, 0.3359], ["P", "8d", 0.1975, 0, 0], ["P", "8f", 0, 0.0977, 0.5961]], "relaxed_in": "r²SCAN+rVV10", "starting_structure": "a calculated one from the Materials Project"}, "values": {"infrared_active_lines": 21, "strongest_line_cm-1": 159, "its_intensity_km_per_mol": 1299, "total_intensity_km_per_mol": 4407, "highest_polar_longitudinal_frequency_cm-1": 250, "lines": [{"frequency_cm-1": 29, "symmetry": "B1u (∥ c)", "relative_intensity": 2, "raman_active": false, "kinetic_energy": "Ba 92%"}, {"frequency_cm-1": 35, "symmetry": "B2u (∥ b)", "relative_intensity": 1, "raman_active": false, "kinetic_energy": "Ba 96%"}, {"frequency_cm-1": 46, "symmetry": "B1g", "relative_intensity": null, "raman_active": true, "kinetic_energy": "Ba 96%"}, {"frequency_cm-1": 46, "symmetry": "B1u (∥ c)", "relative_intensity": 0, "raman_active": false, "kinetic_energy": "Ba 93%"}, {"frequency_cm-1": 57, "symmetry": "B2g", "relative_intensity": null, "raman_active": true, "kinetic_energy": "Ba 99%"}, {"frequency_cm-1": 62, "symmetry": "B3u (∥ a)", "relative_intensity": 4, "raman_active": false, "kinetic_energy": "Ba 95%"}, {"frequency_cm-1": 63, "symmetry": "Au", "relative_intensity": null, "raman_active": false, "kinetic_energy": "Ba 88%"}, {"frequency_cm-1": 65, "symmetry": "B2u (∥ b)", "relative_intensity": 0, "raman_active": false, "kinetic_energy": "Ba 99%"}, {"frequency_cm-1": 68, "symmetry": "Au", "relative_intensity": null, "raman_active": false, "kinetic_energy": "Ba 99%"}, {"frequency_cm-1": 70, "symmetry": "Ag", "relative_intensity": null, "raman_active": true, "kinetic_energy": "Ba 98%"}, {"frequency_cm-1": 72, "symmetry": "B1g", "relative_intensity": null, "raman_active": true, "kinetic_energy": "Ba 98%"}, {"frequency_cm-1": 72, "symmetry": "B1u (∥ c)", "relative_intensity": 2, "raman_active": false, "kinetic_energy": "Ba 90%"}, {"frequency_cm-1": 73, "symmetry": "B3g", "relative_intensity": null, "raman_active": true, "kinetic_energy": "Ba 97%"}, {"frequency_cm-1": 80, "symmetry": "B3u (∥ a)", "relative_intensity": 0, "raman_active": false, "kinetic_energy": "Ba 100%"}, {"frequency_cm-1": 87, "symmetry": "Ag", "relative_intensity": null, "raman_active": true, "kinetic_energy": "Ba 100%"}, {"frequency_cm-1": 89, "symmetry": "B1u (∥ c)", "relative_intensity": 9, "raman_active": false, "kinetic_energy": "Ba 91%"}, {"frequency_cm-1": 89, "symmetry": "B2g", "relative_intensity": null, "raman_active": true, "kinetic_energy": "Ba 94%"}, {"frequency_cm-1": 90, "symmetry": "B2u (∥ b)", "relative_intensity": 7, "raman_active": false, "kinetic_energy": "Ba 95%"}, {"frequency_cm-1": 91, "symmetry": "B1g", "relative_intensity": null, "raman_active": true, "kinetic_energy": "Ba 94%"}, {"frequency_cm-1": 94, "symmetry": "Au", "relative_intensity": null, "raman_active": false, "kinetic_energy": "Ba 90%"}, {"frequency_cm-1": 94, "symmetry": "B2u (∥ b)", "relative_intensity": 0, "raman_active": false, "kinetic_energy": "Ba 79%, P 21%"}, {"frequency_cm-1": 98, "symmetry": "B3u (∥ a)", "relative_intensity": 0, "raman_active": false, "kinetic_energy": "Ba 100%"}, {"frequency_cm-1": 102, "symmetry": "B3g", "relative_intensity": null, "raman_active": true, "kinetic_energy": "Ba 100%"}, {"frequency_cm-1": 104, "symmetry": "B2g", "relative_intensity": null, "raman_active": true, "kinetic_energy": "Ba 99%"}, {"frequency_cm-1": 117, "symmetry": "B3g", "relative_intensity": null, "raman_active": true, "kinetic_energy": "Ba 99%"}, {"frequency_cm-1": 118, "symmetry": "Ag", "relative_intensity": null, "raman_active": true, "kinetic_energy": "Ba 99%"}, {"frequency_cm-1": 120, "symmetry": "B2u (∥ b)", "relative_intensity": 16, "raman_active": false, "kinetic_energy": "P 85%", "motion": "shifts P₂ groups"}, {"frequency_cm-1": 120, "symmetry": "B1u (∥ c)", "relative_intensity": 21, "raman_active": false, "kinetic_energy": "P 83%, Ba 17%", "motion": "shifts P₂ groups"}, {"frequency_cm-1": 121, "symmetry": "Au", "relative_intensity": null, "raman_active": false, "kinetic_energy": "Ba 94%"}, {"frequency_cm-1": 155, "symmetry": "B3g", "relative_intensity": null, "raman_active": true, "kinetic_energy": "P 98%", "motion": "turns P₂ groups"}, {"frequency_cm-1": 159, "symmetry": "B3u (∥ a)", "relative_intensity": 100, "raman_active": false, "kinetic_energy": "P 82%, Ba 18%", "motion": "shifts P₂ groups"}, {"frequency_cm-1": 159, "symmetry": "B2u (∥ b)", "relative_intensity": 17, "raman_active": false, "kinetic_energy": "P 81%, Ba 19%", "motion": "shifts P₂ groups"}, {"frequency_cm-1": 160, "symmetry": "B1u (∥ c)", "relative_intensity": 6, "raman_active": false, "kinetic_energy": "P 86%", "motion": "shifts P₂ groups"}, {"frequency_cm-1": 168, "symmetry": "B1u (∥ c)", "relative_intensity": 54, "raman_active": false, "kinetic_energy": "P 82%, Ba 18%"}, {"frequency_cm-1": 168, "symmetry": "Au", "relative_intensity": null, "raman_active": false, "kinetic_energy": "P 80%, Ba 20%", "motion": "shifts P₂ groups"}, {"frequency_cm-1": 168, "symmetry": "Ag", "relative_intensity": null, "raman_active": true, "kinetic_energy": "P 100%", "motion": "turns P₂ groups"}, {"frequency_cm-1": 171, "symmetry": "B1g", "relative_intensity": null, "raman_active": true, "kinetic_energy": "P 96%"}, {"frequency_cm-1": 176, "symmetry": "B2g", "relative_intensity": null, "raman_active": true, "kinetic_energy": "P 99%", "motion": "turns P₂ groups"}, {"frequency_cm-1": 180, "symmetry": "B1g", "relative_intensity": null, "raman_active": true, "kinetic_energy": "P 98%"}, {"frequency_cm-1": 186, "symmetry": "Au", "relative_intensity": null, "raman_active": false, "kinetic_energy": "P 91%"}, {"frequency_cm-1": 188, "symmetry": "B2u (∥ b)", "relative_intensity": 64, "raman_active": false, "kinetic_energy": "P 87%"}, {"frequency_cm-1": 194, "symmetry": "B1u (∥ c)", "relative_intensity": 14, "raman_active": false, "kinetic_energy": "P 98%"}, {"frequency_cm-1": 195, "symmetry": "B2g", "relative_intensity": null, "raman_active": true, "kinetic_energy": "P 94%"}, {"frequency_cm-1": 201, "symmetry": "B3g", "relative_intensity": null, "raman_active": true, "kinetic_energy": "P 98%"}, {"frequency_cm-1": 202, "symmetry": "Ag", "relative_intensity": null, "raman_active": true, "kinetic_energy": "P 97%"}, {"frequency_cm-1": 207, "symmetry": "B1g", "relative_intensity": null, "raman_active": true, "kinetic_energy": "P 95%"}, {"frequency_cm-1": 210, "symmetry": "B3u (∥ a)", "relative_intensity": 18, "raman_active": false, "kinetic_energy": "P 97%"}, {"frequency_cm-1": 226, "symmetry": "B2u (∥ b)", "relative_intensity": 0, "raman_active": false, "kinetic_energy": "P 99%"}, {"frequency_cm-1": 235, "symmetry": "B2g", "relative_intensity": null, "raman_active": true, "kinetic_energy": "P 99%"}, {"frequency_cm-1": 365, "symmetry": "Ag", "relative_intensity": null, "raman_active": true, "kinetic_energy": "P 100%", "motion": "stretches P–P"}, {"frequency_cm-1": 366, "symmetry": "B3g", "relative_intensity": null, "raman_active": true, "kinetic_energy": "P 100%", "motion": "stretches P–P"}]}, "ground_state": {"method": "r²SCAN+rVV10", "program": "dft", "energy_above_hull_meV_per_atom": 0, "magnetic_order": "none"}, "notes_on_the_results": {"notes": ["The Born charges, as means over directions and each element's atoms, are 2.47 for Ba and −3.09 for P."]}, "run_times": {"this_property": ["r²SCAN+rVV10 finite-difference Γ-point phonons with their ground state (18 atoms, 48 k-points): 2.5 min on 16 vCPUs (AMD EPYC).", "r²SCAN DFPT permittivity and Born charges with their ground state (18 atoms, 48 k-points, 48-point k-mesh for the density and further k-points of its own for the field's response): 50 s on 16 vCPUs (AMD EPYC).", "Together these used 53 vCPU-minutes."]}}